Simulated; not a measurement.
{"formula": "SrGa2As2O7", "space_group": "R32", "property": "point defect", "of": {"defect": "Se on As's site"}, "method": {"name": "r²SCAN supercell at one k-point, searched from several starting structures in PBEsol, corrected for its size, and set against HSE06's band edges", "program": "VASP 6.6.1, with our DFT code for the band edges and the permittivity, and pydefect 0.10.1 for the correction"}, "notes": ["Charges from +1 to −3 were calculated, in a supercell of 48 atoms whose images lie 10.1 Å apart. There, at one mean-value k-point, away from Γ, VASP relaxed 13 defect structures with PBEsol, and then, with r²SCAN, the best at each charge that the defect held. A relaxation stops, often at its first step in the second functional, once it is predicted to gain under 4 meV more in the first or 8 meV in the second, and that gain is counted. One that runs out of steps may have up to 50 meV left. The size correction (after Kumagai and Oba) uses a static permittivity of 5.5 to 11.3 by axis.", "Only the nearest neighbours are listed, so longer bonds may be left out.", "The remaining notes are on the crystal's structure and ground state.", "The gap in r²SCAN is typically 20 to 30% too narrow, by our tests."], "caution": "Some of these results are doubtful; see the notes after them.", "structure": {"cell": {"a": 5.26, "c": 24.33}, "sites": [["Sr", "3a", 0, 0, 0], ["Ga", "6c", 0, 0, 0.4275], ["As", "6c", 0, 0, 0.231], ["O", "3b", 0, 0, 0.5], ["O", "18f", 0.0209, 0.4006, 0.9353]], "relaxed_in": "r²SCAN", "starting_structure": "a calculated one from the Open Quantum Materials Database"}, "values": {"stable_charges": null, "transition_levels": null, "formation_energy_with_fermi_level_at_valence_band_top_eV": null, "formation_energy_with_fermi_level_in_mid_gap_eV": null}, "ground_state": {"method": "r²SCAN", "program": "our DFT code", "energy_above_hull_meV_per_atom": 10, "magnetic_order": "none"}, "notes_on_the_results": {"notes": ["The perfect crystal gains by a distortion that a defect or a carrier set off in another calculation, so it is probably unstable at 0 K, and these numbers are for the undistorted form.", "The band edges are HSE06's, by our DFT code, 5.4 eV apart. Aligned by the mean electrostatic potential, HSE06's valence-band top lies 0.53 eV below r²SCAN's, and its conduction-band bottom 0.37 eV above r²SCAN's, whose gap is 4.48 eV with the supercell's settings. Unless it is said below, a deep level stays put while those edges move, so its depth changes by that edge's shift.", "The defect's levels aren't settled, since at a charge of −3 the whole cell rearranged. Started from the same rearrangement, the perfect supercell gains nothing that matters in PBEsol, so the rearrangement is the defect's own, and reaches too far for this cell.", "The study goes on without counting those runs of the defect, so none of the numbers below is settled. That leaves no calculated state at a charge of −3, though one there may be stable. It may lie far lower, so any formation energy below may be far too high, and any charge beyond those that were calculated is a guess. As the Fermi level rises through the gap, the defect's charge goes from +1 to −1, then −2. (+1/−1) lies 3.12 eV above the valence-band top and 2.26 eV below the conduction-band bottom. It takes more than one electron at once (negative U), and there the charge 0 lies 0.32 eV higher. (−1/−2) lies 4.03 eV above the valence-band top and 1.35 eV below the conduction-band bottom. A missing state could only deepen the donor level.", "At a charge of +1, it has 3 O at 1.73 Å, where As had 3 O at 1.79 Å. At a charge of −1, it has 2 O at 1.81 Å, where As had 3 O at 1.79 Å (of which 1 O is now 3.00 Å away), and lies 0.6 Å off the site, and one O atom has moved 0.8 Å away from the defect's site. At a charge of −2, with one unpaired electron and 86% of the atoms' spin on one Se and one O, it has 1 O at 1.83 Å, where As had 3 O at 1.79 Å (of which 2 O are now 2.50 to 3.14 Å away), and lies 0.8 Å off the site, and one O atom has moved 0.9 Å away from the defect's site.", "Formation energy, not settled: 2.72 eV with the Fermi level in mid-gap (0.03 eV at the valence-band top and −0.46 eV at the conduction-band bottom), under the conditions of growth that favour the defect most, with chemical potentials, counted from the elements at 0 K, of −0.18 eV for Se and −0.08 eV for As, in equilibrium with solid SrAs₂O₄ (structure by analogy), solid As₂O₃ from the Materials Project, solid As₂Se₃ from the Materials Project and solid Sr₃(AsO₄)₂ from the Materials Project. Where the energy is below zero, the defect would form until it had moved the Fermi level. These energies put the crystal 10 meV per atom above its competing phases of other formulas, which is within the functional's error, so it is taken as level with them, which narrows the chemical potentials' range or fixes them.", "At a charge of −1 the defect can capture a hole from the valence-band top, which frees 2.80 eV. Its luminescence isn't settled, since its levels aren't, so these numbers are only for information. The atoms then move, by 6.2 amu^½ Å in mass-weighted distance, and give 1.48 eV to phonons, so the emission peaks at 1.32 eV. Of that relaxation, 0.45 eV is the correction for the cell's size, mostly for the ions' polarisation beyond it. The motion and its forces are only those within the cell. By the forces that set off that motion, the phonons' mean energy is 39 meV, and so the Huang–Rhys factor is 38. That makes the band 0.57 eV wide at half its height in the cold, and 0.71 eV at 300 K. The two states' parabolas cross 0.29 eV up, which is the classical barrier to capture without light. Any error in HSE06's gap passes into these energies. This capture is at the level (0/−1), 2.80 eV above the valence-band top and 2.58 eV below the conduction-band bottom. That isn't among the levels above, since the state at a charge of 0 misses being stable by 0.32 eV where it comes nearest. In that state, with one unpaired electron and 83% of the atoms' spin on one Se and one O, it has 2 O at 1.77 Å, where As had 3 O at 1.79 Å (of which 1 O is now 2.21 Å away).", "At a charge of −3 at least one starting structure didn't settle, or rearranged the whole cell, and is left out.", "These further numbers aren't settled. A state at a charge of −3 isn't counted, since the whole cell rearranged. If it is counted, then by r²SCAN's own states, at +1, 0, −1, −2 and −3, (−1/−3) lies 1.72 eV below the conduction-band bottom."], "on_the_method": {"known_error": "Twenty donors' levels were 0.15 eV from measured ones on average, but the seven deeper than 0.1 eV were 0.4 off and the worst 1.4; formation energies were 0.5 eV off for Schottky and Frenkel pairs, nearly all in halides, and a like calculation of neutral oxygen vacancies was 0.8 eV off."}}, "run_times": {"this_property": ["Our DFT code, r²SCAN single point (12 atoms, 49 k-points): 8 s on 4 vCPUs (AMD EPYC).", "Our DFT code, HSE06 single point with band energies (12 atoms, 36 k-points, bands at 2 k-points): 37 s on 16 vCPUs (AMD EPYC).", "Our DFT code, r²SCAN single point with band energies (12 atoms, 108 k-points, bands at 4 k-points): 11 s on 4 vCPUs (AMD EPYC).", "Our DFT code, r²SCAN DFPT Γ-point phonons, permittivity and Born charges with their ground state (12 atoms, 49 k-points, further k-points of its own for the field's response): 16 s on 16 vCPUs (AMD EPYC).", "pydefect, finite-size charge corrections, 15 runs: 2 to 3 s each on 4 vCPUs (AMD EPYC), summing to 41 s.", "Its runs, timed or not, include those on the perfect crystal, and any on an element, but not those behind its hull of competing phases."]}}